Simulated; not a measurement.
{"formula": "CaMnCl4", "space_group": "P2/m", "property": "magnetic ground state among collinear orders", "method": {"name": "r²SCAN+U+rVV10 (U = 1.7 eV on Mn)", "program": "dft", "known_error": "On oxides and halides with a U in our tests, it told rightly whether a magnet has a net moment or is an antiferromagnet in 158 of 184, missed measured ordered moments by 0.3 μB on average, and gave an order to 10 of 11 that really have none. Its competing phases and elements may have used any of our builds. Put on one zero, their energies agreed within 0.13 meV per atom in nine of ten, but about one magnetic run in fifty ended in another state."}, "notes": ["The moments are spins alone, and a site's is that within a sphere whose radius is about 0.4 of its atom's shortest bond.", "A label such as Cl1 counts that element's sites, in the structure's order.", "In our tests on five chlorides and bromides, the gap in r²SCAN with a U was up to 1.5 eV too narrow."], "caution": "Some of these results are doubtful; see the notes after them.", "values": {"magnetic_order": "antiferromagnetic", "kind_of_order_is_decided_in_this_method": false, "net_moment_μB_per_formula_unit": 0.0, "site_moments_μB": {"Mn": [4.51, -4.51], "Cl1": [0.05, -0.05]}, "list_of_orders": [{"order": "the ground state's order (spins opposed in none of the Mn–Mn pairs at 3.86 Å, all at 5.81 Å and all at 6.72 Å)", "energy_meV_per_magnetic_atom": -0.4}, {"order": "spins opposed in none of the Mn–Mn pairs at 3.86 Å, none at 5.81 Å and all at 6.72 Å", "energy_meV_per_magnetic_atom": -0.3}, {"order": "spins opposed in none of the Mn–Mn pairs at 3.86 Å, all at 5.81 Å and none at 6.72 Å", "energy_meV_per_magnetic_atom": -0.3}, {"order": "parallel spins", "energy_meV_per_magnetic_atom": 0}, {"order": "spins opposed in all of the Mn–Mn pairs at 3.86 Å, all at 5.81 Å and none at 6.72 Å", "energy_meV_per_magnetic_atom": 1.5}]}, "structure": {"cell": {"a": 5.808, "b": 3.864, "c": 6.716, "beta": 90.28}, "sites": [["Ca", "1a", 0, 0, 0], ["Mn", "1f", 0, 0.5, 0.5], ["Cl", "2m", 0.2374, 0, 0.3507], ["Cl", "2n", 0.2468, 0.5, 0.8156]], "relaxed_in": "r²SCAN+U+rVV10 (U = 1.7 eV on Mn)", "starting_structure": "a calculated one from the Alexandria database"}, "ground_state": {"method": "r²SCAN+U+rVV10", "program": "dft", "energy_above_hull_meV_per_atom": 33}, "notes_on_the_results": {"notes": ["By their coarse meshes of k-points, the list's energies can be several meV off.", "The magnetic order is undecided, since the lowest states are too close to rank with confidence. One of them has a net moment of 5.0 μB per formula unit, and the values are for another. Spins are parallel out to 3.86 Å, and opposed in all of the Mn–Mn pairs at 5.81 Å and in all at 6.72 Å. The spins form alternating (1 0 −1) layers, 4.4 Å apart.", "This is the lowest state found from 13 collinear starts. The list's distances and energies, per Mn, are from rougher runs with fewer k-points, on the structure relaxed from parallel spins. With the full k-points, and relaxed only where that promised a gain, this state lies 0.4 meV per Mn below parallel spins. Relaxing this order promised next to no gain, so its structure is the one to which the parallel start relaxed. The gap depends on the order: in r²SCAN+U+rVV10 and on the same k-points, another state, with a net moment of 5.0 μB per formula unit, has a gap that is 0.11 eV narrower. In the rougher runs, an opposed order at +1.5 meV per Mn has a gap in r²SCAN+U+rVV10 that is 0.26 eV wider than parallel spins'. The list leaves out further states, from +1.5 up."]}}